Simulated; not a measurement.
{"formula": "VO(PO4)", "space_group": "C2/m", "property": "electric field gradients and quadrupole couplings", "method": {"name": "r²SCAN+rVV10", "program": "dft", "known_error": "In our tests on 74 crystals, 83 quadrupole couplings of various elements lay typically 10% from the measured ones, and within 25% four times in five, though small ones can be far off."}, "notes": ["The gradients are for atoms at rest. Vzz is the tensor's principal value of largest size. A coupling is the size of eQVzz/h, for the isotope's tabulated quadrupole moment Q (Stone, IAEA, INDC(NDS)-0833, 2021). A site's number counts its element's sites in the structure's order.", "The remaining notes are on the crystal's structure and ground state.", "In our tests on thirteen oxides of pentavalent V, the gap in r²SCAN was from 13% narrower than the measured one to 30% wider, and more often wider."], "caution": "Some of these results are doubtful; see the notes after them.", "values": {"sites": {"V": {"Vzz_1e21_V_per_m2": -1.37, "asymmetry": 0.35, "Vzz_axis": "along b", "isotope": "51V", "quadrupole_coupling_size_MHz": 1.72, "highest_NQR_line_MHz": 0.364}, "P": {"Vzz_1e21_V_per_m2": 1.41, "asymmetry": 0.81}, "O1": {"Vzz_1e21_V_per_m2": 9.21, "asymmetry": 0.67, "isotope": "17O", "quadrupole_coupling_size_MHz": 5.7, "highest_NQR_line_MHz": 1.59}, "O2": {"Vzz_1e21_V_per_m2": 9.87, "asymmetry": 0.06, "isotope": "17O", "quadrupole_coupling_size_MHz": 6.11, "highest_NQR_line_MHz": 1.83}, "O3": {"Vzz_1e21_V_per_m2": -3.26, "asymmetry": 0.26, "isotope": "17O", "quadrupole_coupling_size_MHz": 2.02, "highest_NQR_line_MHz": 0.597}, "O4": {"Vzz_1e21_V_per_m2": 9.55, "asymmetry": 0.05, "isotope": "17O", "quadrupole_coupling_size_MHz": 5.91, "highest_NQR_line_MHz": 1.77}}}, "structure": {"cell": {"a": 8.678, "b": 6.184, "c": 6.199, "beta": 105.39}, "sites": [["V", "4i", 0.1841, 0, 0.2204], ["P", "4i", 0.2463, 0, 0.752], ["O", "4i", 0.1221, 0, 0.8909], ["O", "4i", 0.1525, 0, 0.5043], ["O", "4i", 0.3693, 0, 0.2746], ["O", "8j", 0.1457, 0.3004, 0.1953]], "relaxed_in": "r²SCAN+rVV10", "starting_structure": "a calculated one from the Materials Project"}, "ground_state": {"method": "r²SCAN+rVV10", "program": "dft", "energy_above_hull_meV_per_atom": 23, "magnetic_order": "none"}, "notes_on_the_results": {"notes": ["By Löwdin's projections, V's d orbitals hold 3.16 electrons, and dxy + dx²−y² − (dxz + dyz)/2 − dz² is +0.16, with z along the axis of Vzz. These counts move charge from anions to cations, so they compare only between sites with like neighbours, and to about 0.03 electron. A positive imbalance makes Vzz more positive, but uneven p orbitals, which aren't counted, often outweigh it.", "Where the asymmetry is near 1, Vzz's sign and axis say little.", "The remaining notes are on the crystal's structure and ground state.", "The crystal lies 23 meV per atom above another structure of this formula, one from the Materials Project in space group P4/n."]}, "run_times": {"this_property": ["r²SCAN+rVV10 single point with electric field gradients (14 atoms, 245 k-points): 8 s on 16 vCPUs (AMD EPYC).", "r²SCAN+rVV10 single point (14 atoms, 245 k-points): 12 s on 16 vCPUs (AMD EPYC).", "Together these used 5.3 vCPU-minutes."]}}